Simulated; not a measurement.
{"film": "hydrogenated amorphous silicon nitride (SiN:H) with 20% H", "guest": "Fe", "charge": "0", "method": "Plane-wave PAW DFT in our DFT code, at Γ, in fixed periodic cells with one added atom of the guest. Many starts were proposed by a learned potential, and r²SCAN found every structure here, with a cutoff of 330 eV, coarse grids and a held total spin. Energies are single points at those structures, with a free spin and the program's search for lower electronic states, in r²SCAN, r²SCAN+rVV10 and PBEsol at 570 eV, and in HSE06 and DD-PBE0 at 510 eV. (The cutoffs are smooth, and the program's warnings quote their upper ends, 10% higher.) Another method may prefer another site, spin or path than r²SCAN's. DD-PBE0 is PBE0 with 1/ε∞ of exact exchange, here 0.28. A full shell with a wide gap was tested for a magnetic state only in r²SCAN. There is no spin–orbit coupling, and no thermal or zero-point term. A cell's highest filled and lowest empty Kohn–Sham levels are given where they lie at the guest, shifted for its images, which can put them outside the gap.", "cells": "The film is modelled by 5 periodic cells, with no surface, which were chosen from 12 for a low energy and a wide gap. Each was built from chosen groups, with no dangling bond, by Wooten, Winer and Weaire's bond switching on our own rough springs, at a chosen 2.5 g/cm³, so its chemistry is assumed, and a deposited film has more defects. The learned potential PET-MAD-S 1.6 then relaxed each, with or without a brief anneal, and kept whichever of 40 or more local disturbances lowered it, and r²SCAN+rVV10 relaxed it to zero stress. This record uses 4 of them. Once relaxed, the fourth has one twofold N.", "check_against_measurements": "This film and charge haven't been checked. In the method's main check, which it missed, singly charged ions' barriers in SiO₂ and As₂Se₃ were about a quarter too low. Six looser comparisons were from 56% too low to 31% too high, and four disputed or doubtful measurements were missed by factors of 2 to 9.", "known_errors": "Cells' barriers scatter by a median 21% of their mean. A missed chain leaves a barrier too high, and a missed site too low. Searched twice as hard from another seed, 11 barriers under 2.8 eV moved by a mean of 7% (37% at worst). Higher ones are usually too high: 11 moved by a mean of 12% (39% at worst), mostly downwards. The RPA, at r²SCAN's structures, differed from 113 full shells' barriers by a mean of 4%, and VASP's r²SCAN from 14 barriers by 1%. In cells four times as large, 9 barriers at charge +1 moved by a mean of 1.4%, and 3 other saddles weren't found again. Real films have rarer and deeper traps, and other defects, than a few small cells do.", "film_alone": {"atoms_in_a_cell": {"Si": 44, "N": 62, "H": 26}, "density_g_per_cm3": 2.55, "r²SCAN_permittivity_at_Γ_as_a_median_of_three_cells": {"static": 6.71, "optical": 3.53}, "gap_at_Γ_eV": {"r²SCAN": 4.3, "r²SCAN+rVV10": 4.19, "PBEsol": 3.71, "HSE06": 5.17, "DD-PBE0": 6.19}, "flaws_summed_over_these_cells": {"N with 4 bonds": 1, "N with 2 bonds": 1}}, "definitions": "A cell's barrier is the highest top on the lowest chain of hops found that takes the guest from its lowest site to a site at least 10 Å away, and counts from the lowest site. The search, in r²SCAN, pulled the guest from the low sites in many directions, ran elastic bands between some of them, converged the saddles that mattered, and relaxed to both sides of each. The other methods were run only at the first site and r²SCAN's one or two highest tops, so they can miss their own highest. It's that atom's own barrier, with no field and no other defect. The charge is the whole cell's, and the barrier has no correction for its images. The film's strain energy is that of its atoms as they stand, with the guest taken away, over the untouched film. Its lasting change compares the last site with the first, each emptied and relaxed. Two of the film's atoms count as bonded up to 0.33 Å over their covalent radii's sum, unless both are Si, Ge, B or P and they share two or more N, O or C neighbours. A bond is listed as broken or made only if their distance also changes by over 0.5 Å, and a metal's contacts with metals, Si or Ge aren't listed.", "this_charge's_mean_energy_over_the_stablest_at_mid-gap_eV": {"r²SCAN": 0.0, "HSE06": 0.0}, "methods_spread_percent_of_r²SCAN's": 5, "methods_agree_on_the_cells'_order": true, "by_cell": {"cell 1": {"search": "4 paths that a learned potential proposed, 298 pulls (57 of them drawing together atoms of the film that had lost a bond) and 8 bands met 145 sites and 30 converged saddles, in 11,666 force calls, of which the last 7,480 gained little or nothing.", "r²SCAN": {"lowest_site": {"film's_bonds_changed": {"broken": {"Si–N": 1, "N–H": 1}, "made": {"Si–H": 1}}, "neighbours_Å": "N 1.88, N 2.15, N 2.23, N 2.29", "guest's_Bader_charge_e": 1.24, "cell's_moment_μB": 4.0, "guest's_Hirshfeld_moment_μB": 3.49, "highest_filled_level": {"over_the_film's_valence_edge_eV": 1.06, "share_on_the_guest": 0.88}, "lowest_empty_level": {"over_the_film's_valence_edge_eV": 2.56, "share_on_the_guest": 0.77}, "film's_strain_energy_eV": 4.5}, "highest_top": {"distance_from_the_lowest_site_Å": 9.4, "film's_bonds_changed_since_then": {"broken": {"Si–N": 1}, "made": {"Si–N": 1}}, "neighbours_Å": "N 1.87, N 2.08", "guest's_Bader_charge_e": 1.24, "cell's_moment_μB": 4.0, "guest's_Hirshfeld_moment_μB": 3.57, "lowest_empty_level": {"over_the_film's_valence_edge_eV": 1.76, "share_on_the_guest": 0.81}, "film's_strain_energy_eV": 6.0}, "hops": [{"top_eV": 2.78, "next_site_eV": 1.31, "guest_moves_Å": 4.9, "film's_largest_move_Å": 2.5, "lesser_sites_passed": 1}, {"top_eV": 2.79, "neighbours_at_the_top_Å": "N 2.05, N 2.06, N 2.19, N 2.35", "next_site_eV": 2.6, "guest_moves_Å": 1.8, "film's_largest_move_Å": 1.4}, {"top_eV": 3.0, "neighbours_at_the_top_Å": "N 1.95, N 2.14, N 2.41", "next_site_eV": 1.8, "neighbours_there_Å": "N 1.95, H 2.20, N 2.21, N 2.23, N 2.24", "guest_moves_Å": 1.6, "film's_largest_move_Å": 1.9}, {"top_eV": 3.02, "next_site_eV": 2.52, "neighbours_there_Å": "N 1.95, N 2.06, N 2.19, N 2.20, Si 2.42", "guest_moves_Å": 2.5, "film's_largest_move_Å": 1.0}, {"top_eV": 3.22, "neighbours_at_the_top_Å": "N 1.87, N 2.08", "next_site_eV": 2.28, "neighbours_there_Å": "N 2.18, N 2.19, N 2.20, N 2.22, N 2.38", "guest_moves_Å": 2.7, "film's_largest_move_Å": 1.1, "lesser_sites_passed": 1}], "film's_bonds_changed_at_the_end": "none", "lasting_change_in_the_film_eV": -0.09}}, "cell 3": {"search": "5 paths that a learned potential proposed, 394 pulls (20 of them drawing together atoms of the film that had lost a bond) and 12 bands met 190 sites and 45 converged saddles, in 19,344 force calls, of which the last 3,830 gained little or nothing.", "r²SCAN": {"lowest_site": {"film's_bonds_changed": {"broken": {"Si–N": 2, "N–H": 1}, "made": {"Si–N": 2, "Si–H": 1}}, "neighbours_Å": "H 1.85, N 1.93, N 2.09, N 2.27, N 2.43", "guest's_Bader_charge_e": 1.22, "cell's_moment_μB": 4.0, "guest's_Hirshfeld_moment_μB": 3.43, "highest_filled_level": {"over_the_film's_valence_edge_eV": 0.8, "share_on_the_guest": 0.84}, "lowest_empty_level": {"over_the_film's_valence_edge_eV": 2.62, "share_on_the_guest": 0.75}, "film's_strain_energy_eV": 3.62}, "highest_top": {"distance_from_the_lowest_site_Å": 7.2, "film's_bonds_changed_since_then": "none", "neighbours_Å": "H 1.75, H 1.75, N 2.07, N 2.08, N 2.46", "guest's_Bader_charge_e": 1.22, "cell's_moment_μB": 4.0, "guest's_Hirshfeld_moment_μB": 3.41, "lowest_empty_level": {"over_the_film's_valence_edge_eV": 1.17, "share_on_the_guest": 0.77}, "film's_strain_energy_eV": 4.74}, "hops": [{"top_eV": 0.94, "neighbours_at_the_top_Å": "H 1.77, H 1.95, N 2.11, N 2.17, N 2.40, N 2.62", "next_site_eV": 0.0, "neighbours_there_Å": "H 1.80, N 1.89, N 2.15, N 2.47", "guest_moves_Å": 2.2, "film's_largest_move_Å": 3.0, "lesser_sites_passed": 1}, {"top_eV": 0.84, "top_is": "the highest point of a pull or a band, as no saddle converged", "neighbours_at_the_top_Å": "H 1.99, N 2.01, N 2.04, N 2.54", "next_site_eV": 0.26, "guest_moves_Å": 0.3, "film's_largest_move_Å": 1.0}, {"top_eV": 1.08, "neighbours_at_the_top_Å": "H 1.65, N 2.11, N 2.20, N 2.47", "next_site_eV": 0.69, "neighbours_there_Å": "H 1.63, N 1.99, N 2.23, N 2.37, N 2.63", "guest_moves_Å": 2.9, "film's_largest_move_Å": 0.5, "lesser_sites_passed": 1}, {"top_eV": 2.18, "neighbours_at_the_top_Å": "H 1.75, H 1.75, N 2.07, N 2.08, N 2.46", "next_site_eV": 0.46, "guest_moves_Å": 3.8, "film's_largest_move_Å": 1.4, "lesser_sites_passed": 4}, {"top_eV": 1.71, "neighbours_at_the_top_Å": "H 1.61, N 1.95, N 1.99, N 2.18", "next_site_eV": 0.82, "neighbours_there_Å": "N 2.17, N 2.20, N 2.28, N 2.34, N 2.36", "guest_moves_Å": 3.3, "film's_largest_move_Å": 1.5}, {"top_eV": 1.88, "top_is": "the highest point of a pull or a band, as no saddle converged", "neighbours_at_the_top_Å": "H 1.79, N 1.94, N 2.05", "next_site_eV": 1.48, "guest_moves_Å": 3.1, "film's_largest_move_Å": 1.7}], "film's_bonds_changed_at_the_end": "none", "lasting_change_in_the_film_eV": -0.45}}, "cell 4": {"search": "19 paths that a learned potential proposed, 978 pulls (202 of them drawing together atoms of the film that had lost a bond) and 18 bands met 417 sites and 87 converged saddles, in 41,019 force calls, of which the last 7,660 gained little or nothing. It had gone on from a lower site that was found after it first ended.", "r²SCAN": {"lowest_site": {"film's_bonds_changed": {"broken": {"Si–N": 3, "Si–H": 1}, "made": {"Si–N": 2, "Si–H": 1}}, "neighbours_Å": "N 2.01, N 2.35, N 2.40, N 2.40, Si 2.43", "guest's_Bader_charge_e": 0.98, "cell's_moment_μB": 4.0, "guest's_Hirshfeld_moment_μB": 3.48, "highest_filled_level": {"over_the_film's_valence_edge_eV": 1.65, "share_on_the_guest": 0.29}, "lowest_empty_level": {"over_the_film's_valence_edge_eV": 3.01, "share_on_the_guest": 0.81}, "film's_strain_energy_eV": 2.25}, "highest_top": {"distance_from_the_lowest_site_Å": 9.7, "film's_bonds_changed_since_then": {"broken": {"Si–H": 1}, "made": {"Si–H": 1}}, "neighbours_Å": "N 2.00, N 2.00, N 2.39", "guest's_Bader_charge_e": 0.77, "cell's_moment_μB": 2.0, "guest's_Hirshfeld_moment_μB": 2.82, "highest_filled_level": {"over_the_film's_valence_edge_eV": 1.57, "share_on_the_guest": 0.79}, "film's_strain_energy_eV": 2.72}, "hops": [{"top_eV": 2.94, "neighbours_at_the_top_Å": "H 1.71, H 1.80, N 2.29, Si 2.52, N 2.63", "next_site_eV": 0.38, "neighbours_there_Å": "H 1.79, N 1.99, N 2.46, N 2.52, Si 2.52", "guest_moves_Å": 0.8, "film's_largest_move_Å": 4.6, "lesser_sites_passed": 2}, {"top_eV": 3.03, "next_site_eV": 0.99, "guest_moves_Å": 0.3, "film's_largest_move_Å": 2.2, "lesser_sites_passed": 2}, {"top_eV": 3.25, "neighbours_at_the_top_Å": "H 1.58, H 1.80, N 2.10, N 2.15, Si 2.17", "next_site_eV": 2.14, "neighbours_there_Å": "N 2.06, N 2.29, Si 2.38", "guest_moves_Å": 4.9, "film's_largest_move_Å": 1.5, "lesser_sites_passed": 2}, {"top_eV": 2.79, "top_is": "the highest point of a pull or a band, as no saddle converged", "neighbours_at_the_top_Å": "N 2.06, Si 2.38", "next_site_eV": 2.16, "neighbours_there_Å": "N 1.99, N 2.11, Si 2.41", "guest_moves_Å": 3.0, "film's_largest_move_Å": 1.9}, {"top_eV": 3.11, "neighbours_at_the_top_Å": "N 2.02, H 2.10, N 2.62", "next_site_eV": 2.54, "neighbours_there_Å": "N 1.87, N 1.99", "guest_moves_Å": 2.0, "film's_largest_move_Å": 1.8}, {"top_eV": 3.33, "neighbours_at_the_top_Å": "N 2.00, N 2.00, N 2.39", "next_site_eV": 2.69, "neighbours_there_Å": "N 2.16, N 2.21, N 2.25", "guest_moves_Å": 3.6, "film's_largest_move_Å": 1.4, "lesser_sites_passed": 1}], "film's_bonds_changed_at_the_end": {"broken": {"Si–H": 1}, "made": {"Si–H": 1}}, "lasting_change_in_the_film_eV": -0.25}}}, "doubts": ["Some of these results are doubtful; see the notes after them."], "notes_on_the_results": {"doubts": ["At the highest top in cell 2, the program questions the state or energy in PBEsol (changed_orbitals).", "In the single step over the highest top in cell 3, one of the film's atoms moves 2.4 Å, and the guest only 0.3 Å. That may be what frees the guest, or a lower chain may avoid it.", "At the highest top in cell 4, in r²SCAN, r²SCAN+rVV10, PBEsol, HSE06 and DD-PBE0, much of the spin lies in the film, away from the guest.", "At the highest top in cell 4, the state in r²SCAN, r²SCAN+rVV10 and PBEsol has a moment of about 2 μB, but the structure was found with 4."]}, "run_times": ["further relaxations at one charge, in r²SCAN at the searches' cutoff, in our DFT code, 4 runs (133 atoms): 163 to 252 s each on one H100.", "a stretch of the search for hops, in r²SCAN at the searches' cutoff, in our DFT code, 12 runs (133 atoms): 65 to 4,252 s each on one H100.", "searches for saddles and their ends with a learned potential, and not DFT, 8 runs (133 atoms): 266 to 764 s each on one shared H100.", "saddles from proposed paths, in r²SCAN at the searches' cutoff, in our DFT code, 4 runs (133 atoms): 328 to 707 s each on one H100.", "bands that could complete a lower chain, in r²SCAN at the searches' cutoff, in our DFT code, 6 runs (133 atoms): 23 to 189 s each on one H100.", "single points in r²SCAN, with the search for lower states, in our DFT code, 17 runs (132 to 133 atoms): 60 to 1,380 s each on 8 vCPUs (AMD EPYC 9755, Intel Xeon 6975P-C).", "single points in r²SCAN, then r²SCAN+rVV10, then PBEsol, with the search for lower states, in our DFT code, 9 runs (133 atoms): 198 to 489 s each on 8 vCPUs (AMD EPYC 9755, Intel Xeon 6975P-C).", "single points in HSE06, then DD-PBE0, with the search for lower states, in our DFT code, 9 runs (133 atoms): 32 to 64 s each on one H100.", "relaxations of the film with the guest taken out, in r²SCAN at the searches' cutoff, in our DFT code, 5 runs (132 atoms): 190 to 467 s each on 4 vCPUs (AMD EPYC 9755)."]}